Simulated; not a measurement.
{"material": "amorphous SiO₂/largely crystalline HfO₂ with an oxide layer of 50% Ga and 50% Lu", "family": "dipole layers between amorphous silica and largely crystalline hafnia", "design": {"dopant": "Ga", "codopant": "Lu", "share": 50}, "added_cations_1e14_per_cm2": {"Ga": 3.63, "Lu": 3.63}, "method": "Learned potentials made this structure. NEP89 quenched the two films, and PET-MAD relaxed them, and then, with every mass set to 25 u, melted the middle of the stack at 5000 K, held it at 3200 K for 4.5 ps, cooled it to 1400 K in 9 ps and then to 100 K, and relaxed it. r²SCAN at 500 eV (PAW, Γ point, dipole correction) then relaxed it for up to 12 steps, towards 0.12 eV/Å. Atoms tagged 0 stayed where the potentials put them, and those tagged 2 moved as one body. The undoped stacks' and crystalline oxides' values were calculated beforehand in the DFT code, with the same PAW files. A threshold shift is the vacuum step of a blank, which is the same stack with a layer of HfO₂, less this stack's.", "check_against_measurements": "This method missed its check: for six elements, differences between mean shifts were 0.32 V off, where 0.25 was allowed and predicting no change gives 0.44. That supports a large change's direction, and not its size. The other quantities are unchecked. No measured shift was compared for Ga. No measured shift was compared for Lu.", "limits": "There is no silicon channel, gate metal or fixed charge, and the layer was put at the interface by hand. The potentials have no explicit long-range electrostatics. PET-MAD's energies favour large dipoles more than r²SCAN's do, so it probably exaggerates differences between layers. The slab's free faces can set its gap. The melt's height is fixed by an assumed volume for each oxide, which the added thickness mostly repeats.", "note": "This is one small glass. Its step scatters from glass to glass by 0.6 to 1.2 V, depending on the layer, so only the mean of many is a prediction. A state's shares are as the DFT code divides it among the atoms, and another division would give other shares.", "zero_of_the_shifts": "The blank only adds HfO₂ to HfO₂, which should shift nothing, yet its vacuum step lies 0.26 ± 0.05 V from that of the stack with no layer, for an unknown cause. So the zero of these shifts is unsure by about that much, and those from the blank were mostly more negative than the measured ones.", "threshold_shift_of_all_cells_V": {"mean": 0.022, "standard_error": 0.071, "cells": 127, "mean_from_the_stack_with_no_layer": 0.288}, "r2SCAN": {"vacuum_step_hafnia_less_silica_eV": -1.465, "slab_gap_eV": 4.195, "highest_filled_state_shares": {"O": 0.92, "Si": 0.0, "Hf": 0.02, "Lu": 0.05, "Ga": 0.01}, "lowest_empty_state_shares": {"O": 0.57, "Si": 0.04, "Hf": 0.12, "Lu": 0.07, "Ga": 0.19}, "threshold_shift_V": -0.212, "largest_force_left_eV_per_angstrom": 0.072, "dopants": {"Ga": {"effective_coordination_number": 3.99, "oxygen_bond_angstrom": 1.864, "share_of_its_oxygens_on_Si": 0.36, "share_of_its_oxygens_on_Hf": 0.5}, "Lu": {"effective_coordination_number": 5.71, "oxygen_bond_angstrom": 2.254, "share_of_its_oxygens_on_Si": 0.39, "share_of_its_oxygens_on_Hf": 0.56}}, "Si_O_Si_bridges": 42, "oxygens_on_one_Si": 12, "O_O_bonds": 0}, "structure_from_the_learned_potentials": {"cell_angstrom": [10.5, 10.5, 29.0], "elements": "O O O O Si O O Si Si Si O O Si O O O O Si Si O O O O O Si Si O Si O O O O O Si Si Si O Si Si Si Si O O O O O O Si O O O O O O O O O O Si Si Si O O Si O O Si O O O Si O O O Hf O O Hf O O O Hf O O Hf O Hf Hf O O O O Hf Hf Hf O O O Hf Hf O O O O O O O Hf Hf Hf Hf O O Hf Hf O O O O Hf O O Hf Hf O Hf O Hf O O O Hf O O O O O O Hf O O O O O Lu O Ga Lu O O O O O Ga O O Ga Lu Lu O O O Ga O", "tags": "01001011111001110110111010011010100000000111001001101010000100000110111021211212122221222112111221122222221111111222111112112112121212122222121111111111111111111111", "positions_angstrom": [[6.782, 2.084, 7.623], [4.492, 1.435, 14.806], [2.41, 1.189, 8.42], [6.141, 0.869, 5.383], [10.427, 7.917, 11.777], [6.708, 7.78, 6.651], [6.313, 0.369, 12.141], [10.44, 0.574, 11.462], [9.534, 6.381, 9.305], [6.065, 9.279, 12.496], [2.263, 3.096, 12.456], [4.824, 8.987, 5.504], [7.979, 6.825, 7.07], [4.824, 2.329, 12.078], [4.974, 6.215, 9.752], [10.493, 7.335, 10.233], [10.348, 5.186, 8.305], [2.533, 0.328, 9.791], [8.191, 5.874, 12.011], [9.706, 1.882, 8.025], [1.337, 0.856, 10.7], [6.021, 8.375, 11.152], [8.634, 5.565, 10.434], [5.014, 4.557, 7.82], [5.241, 1.13, 11.138], [10.426, 5.354, 6.689], [1.465, 5.712, 6.238], [1.43, 1.948, 13.296], [2.239, 9.289, 9.394], [2.702, 5.34, 8.515], [1.353, 2.307, 14.843], [10.083, 3.88, 6.133], [10.441, 1.639, 12.679], [9.359, 0.531, 8.86], [7.016, 2.098, 6.01], [4.957, 0.007, 6.111], [5.346, 5.989, 5.561], [6.513, 0.741, 8.48], [1.21, 9.049, 8.143], [5.143, 7.518, 6.171], [9.977, 2.309, 6.479], [6.512, 6.074, 11.984], [10.191, 9.523, 11.814], [8.154, 4.893, 13.27], [9.336, 6.486, 6.194], [7.905, 10.429, 8.498], [3.936, 0.366, 10.577], [2.366, 6.455, 7.388], [0.948, 1.643, 6.144], [0.344, 1.808, 17.662], [6.123, 1.434, 9.862], [7.331, 5.355, 7.259], [1.29, 7.644, 12.583], [8.602, 1.874, 5.67], [3.854, 4.043, 10.509], [1.222, 7.476, 7.934], [6.362, 3.542, 5.61], [3.753, 7.246, 7.034], [2.174, 0.802, 6.824], [5.32, 6.871, 11.183], [5.979, 4.816, 6.54], [10.334, 9.829, 8.419], [5.356, 10.391, 7.709], [4.13, 4.898, 9.136], [1.809, 9.721, 6.796], [4.023, 6.868, 12.132], [3.78, 3.581, 12.119], [3.577, 0.885, 6.004], [9.288, 0.957, 10.405], [4.373, 4.387, 13.396], [0.543, 7.847, 16.618], [8.545, 7.534, 8.389], [7.564, 5.277, 21.79], [9.186, 3.865, 19.719], [2.312, 6.396, 22.087], [5.191, 4.676, 16.352], [7.484, 4.063, 17.826], [9.314, 1.144, 22.088], [2.298, 9.177, 19.825], [7.561, 7.803, 21.598], [7.578, 6.595, 17.877], [4.062, 3.812, 23.187], [4.053, 2.556, 21.604], [5.812, 7.768, 23.55], [2.311, 1.147, 22.088], [8.494, 1.022, 15.689], [5.814, 6.394, 22.082], [4.061, 9.061, 23.185], [2.314, 4.962, 23.617], [0.602, 9.19, 17.546], [2.374, 4.011, 16.474], [0.559, 7.802, 21.601], [7.635, 7.998, 19.431], [4.14, 3.065, 16.008], [4.166, 2.652, 19.502], [5.815, 4.96, 23.611], [0.56, 2.553, 21.606], [5.869, 9.172, 19.578], [4.27, 8.154, 16.203], [5.813, 1.145, 22.087], [9.313, 2.517, 23.559], [2.31, 7.769, 23.556], [5.812, 10.209, 23.614], [2.313, 10.211, 23.615], [4.061, 0.03, 21.795], [7.562, 2.552, 21.603], [0.818, 4.411, 18.588], [9.25, 5.244, 18.286], [7.523, 2.69, 19.506], [0.45, 2.641, 19.504], [3.992, 8.174, 19.506], [2.087, 7.199, 16.407], [7.104, 9.147, 13.712], [0.562, 9.058, 23.186], [7.563, 9.057, 23.184], [9.313, 10.207, 23.615], [5.806, 7.105, 15.352], [4.222, 6.834, 17.826], [5.822, 6.636, 19.916], [5.88, 0.014, 18.031], [9.249, 6.583, 19.939], [7.563, 0.028, 21.797], [2.303, 5.628, 17.909], [5.778, 5.312, 18.295], [9.311, 7.766, 23.553], [0.626, 8.183, 19.524], [5.757, 1.313, 19.894], [7.564, 3.811, 23.183], [4.556, 1.9, 17.59], [9.311, 4.96, 23.613], [5.801, 9.822, 15.966], [0.563, 3.809, 23.19], [2.322, 1.876, 19.887], [5.811, 2.52, 23.555], [2.3, 6.636, 19.752], [0.563, 0.026, 21.796], [0.564, 5.275, 21.797], [2.311, 2.52, 23.56], [9.314, 6.394, 22.084], [4.054, 7.805, 21.601], [9.332, 1.355, 19.888], [4.061, 5.279, 21.796], [6.668, 2.99, 15.092], [3.774, 4.436, 18.672], [9.382, 0.163, 17.859], [4.477, 9.406, 12.92], [8.07, 2.789, 16.323], [6.204, 5.032, 14.252], [4.104, 9.405, 17.784], [9.091, 7.201, 12.396], [5.892, 3.882, 19.756], [7.594, 9.277, 17.689], [9.356, 9.152, 19.564], [3.562, 0.045, 14.156], [2.182, 0.521, 13.164], [3.032, 8.834, 14.747], [0.715, 3.074, 16.334], [7.597, 8.287, 15.698], [6.703, 0.862, 14.554], [9.767, 7.893, 15.658], [7.459, 1.456, 17.907], [0.249, 6.732, 17.857], [2.981, 8.057, 12.986], [9.587, 3.963, 16.454]]}, "structure_after_r2SCAN": {"cell_angstrom": [10.5, 10.5, 29.0], "elements": "O O O O Si O O Si Si Si O O Si O O O O Si Si O O O O O Si Si O Si O O O O O Si Si Si O Si Si Si Si O O O O O O Si O O O O O O O O O O Si Si Si O O Si O O Si O O O Si O O O Hf O O Hf O O O Hf O O Hf O Hf Hf O O O O Hf Hf Hf O O O Hf Hf O O O O O O O Hf Hf Hf Hf O O Hf Hf O O O O Hf O O Hf Hf O Hf O Hf O O O Hf O O O O O O Hf O O O O O Lu O Ga Lu O O O O O Ga O O Ga Lu Lu O O O Ga O", "tags": "01001011111001110110111010011010100000000111001001101010000100000110111021211212122221222112111221122222221111111222111112112112121212122222121111111111111111111111", "positions_angstrom": [[6.782, 2.084, 7.623], [4.521, 1.214, 14.614], [2.41, 1.189, 8.42], [6.141, 0.869, 5.383], [10.381, 7.838, 11.754], [6.708, 7.78, 6.651], [6.265, 0.234, 12.096], [10.417, 0.49, 11.467], [9.515, 6.355, 9.288], [6.048, 9.126, 12.382], [2.316, 2.851, 12.335], [4.824, 8.987, 5.504], [7.979, 6.825, 7.07], [4.96, 2.36, 12.024], [5.008, 6.184, 9.678], [10.47, 7.302, 10.206], [10.348, 5.186, 8.305], [2.52, 0.321, 9.786], [8.184, 5.769, 11.968], [9.706, 1.882, 8.025], [1.285, 0.801, 10.666], [6.05, 8.231, 11.044], [8.614, 5.507, 10.385], [5.014, 4.557, 7.82], [5.256, 1.101, 11.125], [10.426, 5.354, 6.689], [1.465, 5.712, 6.238], [1.565, 1.69, 13.211], [2.258, 9.279, 9.382], [2.702, 5.34, 8.515], [1.712, 2.012, 14.797], [10.083, 3.88, 6.133], [10.507, 1.493, 12.744], [9.359, 0.531, 8.86], [7.016, 2.098, 6.01], [4.957, 0.007, 6.111], [5.346, 5.989, 5.561], [6.513, 0.741, 8.48], [1.21, 9.049, 8.143], [5.143, 7.518, 6.171], [9.977, 2.309, 6.479], [6.496, 5.916, 11.938], [10.154, 9.446, 11.822], [8.182, 4.776, 13.21], [9.336, 6.486, 6.194], [7.905, 10.429, 8.498], [3.911, 0.407, 10.585], [2.366, 6.455, 7.388], [0.948, 1.643, 6.144], [0.279, 1.482, 17.451], [6.148, 1.412, 9.867], [7.331, 5.355, 7.259], [1.253, 7.506, 12.512], [8.602, 1.874, 5.67], [3.847, 4.024, 10.494], [1.222, 7.476, 7.934], [6.362, 3.542, 5.61], [3.753, 7.246, 7.034], [2.174, 0.802, 6.824], [5.339, 6.747, 11.136], [5.979, 4.816, 6.54], [10.334, 9.829, 8.419], [5.356, 10.391, 7.709], [4.13, 4.898, 9.136], [1.809, 9.721, 6.796], [4.016, 6.688, 12.04], [3.786, 3.489, 12.073], [3.577, 0.885, 6.004], [9.27, 0.922, 10.424], [4.242, 4.238, 13.434], [0.472, 7.525, 16.42], [8.545, 7.534, 8.389], [7.462, 4.893, 21.577], [9.086, 3.503, 19.529], [2.21, 6.012, 21.874], [5.104, 4.27, 16.171], [7.446, 3.708, 17.614], [9.212, 0.76, 21.875], [2.202, 8.826, 19.617], [7.46, 7.419, 21.385], [7.498, 6.238, 17.685], [3.96, 3.428, 22.974], [3.952, 2.172, 21.391], [5.71, 7.385, 23.337], [2.21, 0.763, 21.875], [8.532, 0.694, 15.572], [5.712, 6.011, 21.869], [3.959, 8.678, 22.972], [2.213, 4.578, 23.404], [0.484, 8.864, 17.352], [2.225, 3.829, 16.321], [0.457, 7.418, 21.388], [7.539, 7.641, 19.228], [3.908, 2.775, 15.782], [4.048, 2.3, 19.275], [5.713, 4.577, 23.398], [0.458, 2.169, 21.393], [5.78, 8.807, 19.388], [4.196, 7.818, 16.04], [5.711, 0.761, 21.874], [9.211, 2.133, 23.346], [2.208, 7.385, 23.343], [5.71, 9.825, 23.4], [2.211, 9.827, 23.402], [3.96, -0.354, 21.582], [7.46, 2.169, 21.39], [0.735, 4.087, 18.465], [9.188, 4.896, 18.112], [7.43, 2.326, 19.294], [0.36, 2.297, 19.305], [3.898, 7.819, 19.32], [2.034, 6.925, 16.234], [7.092, 8.945, 13.58], [0.46, 8.674, 22.973], [7.461, 8.673, 22.971], [9.211, 9.824, 23.402], [5.778, 6.783, 15.213], [4.141, 6.48, 17.641], [5.731, 6.263, 19.712], [5.769, -0.33, 17.852], [9.17, 6.221, 19.736], [7.461, -0.356, 21.584], [2.213, 5.332, 17.746], [5.691, 4.944, 18.091], [9.21, 7.382, 23.34], [0.522, 7.84, 19.333], [5.638, 0.948, 19.673], [7.462, 3.427, 22.97], [4.352, 1.579, 17.36], [9.21, 4.576, 23.4], [5.701, 9.53, 15.785], [0.461, 3.426, 22.977], [2.217, 1.513, 19.687], [5.709, 2.136, 23.342], [2.203, 6.297, 19.593], [0.461, -0.358, 21.582], [0.463, 4.891, 21.584], [2.209, 2.136, 23.347], [9.212, 6.01, 21.871], [3.952, 7.421, 21.388], [9.236, 0.993, 19.654], [3.96, 4.895, 21.583], [6.816, 2.733, 14.828], [3.667, 4.107, 18.51], [9.294, -0.17, 17.654], [4.469, 9.188, 12.802], [8.084, 2.489, 16.14], [6.198, 4.745, 14.168], [4.009, 9.056, 17.604], [9.044, 7.117, 12.356], [5.802, 3.506, 19.52], [7.497, 8.938, 17.497], [9.25, 8.792, 19.381], [3.593, -0.222, 14.088], [2.245, 0.244, 13.019], [2.992, 8.592, 14.622], [0.685, 2.756, 16.156], [7.544, 7.98, 15.519], [6.705, 0.608, 14.448], [9.695, 7.546, 15.466], [7.314, 1.114, 17.688], [0.184, 6.398, 17.654], [2.954, 7.882, 12.846], [9.584, 3.652, 16.248]]}, "run_times": ["melt and quench of 2 cells with the learned potential PET-MAD, 64 runs (164 atoms): 2,019 to 6,539 s each on 4 vCPUs (AMD EPYC, Intel Xeon).", "r²SCAN relaxation, 128 runs (164 atoms): 152 to 1,283 s each on 16 vCPUs (AMD EPYC, Intel Xeon).", "HSE06 single point, 3 runs (164 atoms): 629 to 732 s each on 16 vCPUs (AMD EPYC)."]}